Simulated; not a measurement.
{"formula": "Rb2Ca2Si3O9", "space_group": "Pc", "property": "relaxed structure and formation energy", "method": {"name": "r²SCAN", "program": "dft", "known_error": "On oxides and halides in our tests, it missed measured formation enthalpies by 0.07 eV per atom and volumes by 1% on average. Its competing phases and elements may have used any of our builds. Put on one zero, their energies agreed within 0.13 meV per atom in nine of ten, but about one magnetic run in fifty ended in another state."}, "notes": ["A learned potential took the relaxation's first steps, and DFT finished it. No distortion of lower symmetry was looked for, except any that an order of spins or orbitals brings, so the crystal may be unstable against one.", "The hull is built from a list of measured and predicted phases of these elements, in the same method. Most of those were relaxed by a learned potential and then loosely by DFT, which in a few left the potential's cell as it was.", "A label such as Rb1 counts that element's sites, in the structure's order.", "The formation energy is relative to bcc Rb, fcc Ca, diamond Si and O₂ molecules.", "Our list of phases has no other structure of this formula, so none was compared.", "The gap in r²SCAN is typically 20 to 30% too narrow, by our tests."], "values": {"formation_energy_eV_per_atom": -3.002, "energy_above_hull_meV_per_atom": 0, "cohesive_energy_eV_per_atom": 5.83, "band_gap_eV": 4.77, "gap_is_direct": false, "least_direct_gap_eV": 4.79, "density_g_per_cm3": 3.08, "volume_Å3_per_atom": 16.17, "magnetic_order": "none", "dimensions_of_bonding": 3, "is_polar": true, "nearest_neighbours_Å": {"Si–O": 1.6, "Ca–O": 2.2, "Rb–O": 2.79}, "neighbours": {"Rb1": "9 O at 2.79 to 3.57 Å and 1 Si at 3.50 Å [1 more O at 3.79 Å]", "Rb2": "7 O at 2.89 to 3.44 Å [1 more O at 3.60 Å]", "Ca1": "6 O (5 at 2.27 to 2.34 and 1 at 2.95 Å)", "Ca2": "5 O at 2.20 to 2.37 Å [distorted CaO₅ square pyramid]", "Si1, Si2 and Si3": "4 O at 1.60 to 1.67 Å [SiO₄ tetrahedron, angles 101 to 119°]", "O1 and O8": "1 Si at 1.60 Å, 2 Ca at 2.27 to 2.33 Å and 1 Rb at 3.17 to 3.33 Å", "O2": "2 Si at 1.67 Å (131° apart), 2 Rb at 2.89 and 3.09 Å and 1 Ca at 2.95 Å", "O3": "1 Si at 1.61 Å, 2 Ca at 2.31 and 2.37 Å and 2 Rb at 3.23 and 3.57 Å", "O4": "1 Si at 1.61 Å, 1 Ca at 2.27 Å and 3 Rb (1 at 2.79, 1 at 3.12 and 1 at 3.44 Å)", "O5": "1 Si at 1.61 Å, 2 Ca at 2.28 and 2.34 Å and 1 Rb at 2.96 Å", "O6": "2 Si at 1.64 and 1.66 Å (144° apart) and 1 Rb at 3.12 Å", "O7": "1 Si at 1.60 Å, 1 Ca at 2.20 Å and 2 Rb at 2.83 and 2.92 Å", "O9": "2 Si at 1.66 and 1.67 Å (135° apart) and 2 Rb at 2.81 and 3.25 Å"}, "shortest_distances_of_other_pairs_Å": {"Si–Si": 3.05, "Ca–Si": 3.24, "Ca–Ca": 3.45, "Rb–Ca": 3.62}, "lowest_mixture_of_other_formulas": [{"formula": "Ca8Si5O18", "space_group": "Pbcn", "share_of_atoms": 0.484, "formation_energy_eV_per_atom": -3.312, "structure_is_from": "the Materials Project"}, {"formula": "Rb2Si2O5", "space_group": "P2_1/c", "share_of_atoms": 0.281, "formation_energy_eV_per_atom": -2.729, "structure_is_by_analogy": true}, {"formula": "Rb4Si3O8", "space_group": "P-1", "share_of_atoms": 0.234, "formation_energy_eV_per_atom": -2.643, "structure_is_by_analogy": true}], "energy_above_that_mixture_meV_per_atom": -11}, "structure": {"cell": {"a": 6.605, "b": 7.408, "c": 12.115, "beta": 119.18}, "sites": [["Rb", "2a", 0, 0.0904, 0], ["Rb", "2a", 0.3882, 0.1597, 0.374], ["Ca", "2a", 0.4342, 0.3338, 0.6873], ["Ca", "2a", 0.9028, 0.4349, 0.4184], ["Si", "2a", 0.4357, 0.3625, 0.9572], ["Si", "2a", 0.6758, 0.0848, 0.1804], ["Si", "2a", 0.9907, 0.2433, 0.7246], ["O", "2a", 0.0368, 0.3232, 0.6161], ["O", "2a", 0.2493, 0.2144, 0.8533], ["O", "2a", 0.3017, 0.4933, 0.0067], ["O", "2a", 0.4525, 0.042, 0.6368], ["O", "2a", 0.5515, 0.4653, 0.8849], ["O", "2a", 0.6315, 0.2338, 0.0686], ["O", "2a", 0.7667, 0.1794, 0.3153], ["O", "2a", 0.8277, 0.3532, 0.7642], ["O", "2a", 0.896, 0.0334, 0.6861]], "relaxed_in": "r²SCAN", "before_relaxation": {"source": "a calculated one from the Materials Project", "space_group": "Pc", "cell": {"a": 6.67, "b": 7.485, "c": 12.244, "beta": 119.13}, "sites": [["Rb", "2a", 0, 0.0912, 0], ["Rb", "2a", 0.3853, 0.1589, 0.3714], ["Ca", "2a", 0.4336, 0.3338, 0.6868], ["Ca", "2a", 0.9018, 0.4346, 0.4179], ["Si", "2a", 0.4341, 0.3622, 0.9565], ["Si", "2a", 0.6753, 0.0843, 0.1799], ["Si", "2a", 0.9888, 0.2451, 0.7235], ["O", "2a", 0.0368, 0.3258, 0.616], ["O", "2a", 0.247, 0.2143, 0.8522], ["O", "2a", 0.3011, 0.4928, 0.0067], ["O", "2a", 0.4514, 0.0408, 0.6389], ["O", "2a", 0.5506, 0.4649, 0.8844], ["O", "2a", 0.6293, 0.2318, 0.0669], ["O", "2a", 0.7717, 0.1799, 0.3146], ["O", "2a", 0.8263, 0.3542, 0.7639], ["O", "2a", 0.8924, 0.0358, 0.683]]}}, "notes_on_the_results": {"notes": ["Through its 6 O, Ca1 shares edges with 2 Ca and 2 Si, and corners with 3 Si. Through its 5 O, Ca2 shares edges with 2 Ca, and corners with 5 Si. Through their 4 O, Si1 and Si3 each share an edge with 1 Ca, and corners with 3 Ca and 2 Si (Si–O–Si 131 to 144°). Through its 4 O, Si2 shares corners with 2 Ca and 2 Si (Si–O–Si 135 to 144°). That count leaves out Rb.", "The relaxed crystal is itself among the listed phases, one from the Materials Project, and the Materials Project or the COD lists a sample in its space group.", "No moments survive from a start with parallel spins.", "The band gap is indirect, from the zone-boundary point k = (0, 0.5, 0) to Γ. The least direct gap lies at Γ. Here k is in the reciprocal axes of the conventional cell."]}, "run_times": {"relaxation_and_ground_state": ["The learned potential PET-MAD, first guess at the structure, which DFT may not use (32 atoms): 18 s on 4 vCPUs (AMD EPYC).", "r²SCAN single point, 2 runs (32 atoms): 20 s (24 k-points, spin-polarised) and 21 s (80 k-points) on 16 vCPUs (AMD EPYC).", "r²SCAN relaxation (32 atoms, 24 k-points, 6 steps): 25 s on 16 vCPUs (AMD EPYC).", "r²SCAN single point with band energies, 2 runs (32 atoms, 24 k-points): 21 s (bands at 25 k-points) and 38 s (bands at 73 k-points) on 16 vCPUs (AMD EPYC).", "Together these used 35 vCPU-minutes."]}}